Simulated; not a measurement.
{"formula": "ScAlN2", "space_group": "Pmc2_1", "property": "point defect", "of": {"defect": "interstitial H"}, "method": {"name": "DD-RSH-CAM supercell at one k-point, with the atoms held where r²SCAN left them after a search in PBEsol, and corrected for its size", "program": "VASP 6.6.1, with our DFT code for the band gap and the permittivities, and pydefect 0.10.1 for the correction", "known_error": "Hydrogen's levels were 0.13 eV from measured ones on average in eight semiconductors, though in wide gaps it came out deep where a shallow state is also seen."}, "notes": ["Charges from +1 to −1 were calculated, in a supercell of 64 atoms whose images lie 9.9 Å apart. There, at one mean-value k-point, away from Γ, VASP relaxed twelve defect structures with PBEsol, and then, with r²SCAN, the best at each charge that the defect held. A relaxation stops, often at its first step in the second functional, once it is predicted to gain under 4 meV more in the first or 8 meV in the second, and that gain is counted. One that runs out of steps may have up to 50 meV left. The size correction (after Kumagai and Oba) uses a static permittivity of 9.8 to 15.4 by axis.", "VASP then ran DD-RSH-CAM on four of the defect's structures and on the perfect cell, with the atoms held. Those are the states that were stable in r²SCAN or might become so, and the hybrid hasn't tested any other charge. The valence-band top is the perfect cell's highest level, moved by r²SCAN's step from its k-point to the true top, and the gap of 4.7 eV is DD-RSH-CAM's by our DFT code. DD-RSH-CAM's share of exact exchange falls from 100% at short range to 19% at long range, which is the inverse of the crystal's electronic permittivity, and is half way between at 0.3 Å.", "Only its likeliest places were calculated, so a lower one may have been missed. Only the nearest neighbours are listed, so longer bonds may be left out.", "The remaining notes are on the crystal's structure and ground state.", "The gap in r²SCAN is typically 20 to 30% too narrow, by our tests."], "structure": {"cell": {"a": 3.323, "b": 5.904, "c": 4.952}, "sites": [["Sc", "2a", 0, 0.1755, 0], ["Al", "2b", 0.5, 0.3403, 0.4814], ["N", "2a", 0, 0.1831, 0.5643], ["N", "2b", 0.5, 0.3594, 0.1015]], "relaxed_in": "r²SCAN", "starting_structure": "an ordered model of a disordered alloy, made by putting other elements into a structure from the Materials Project or the Crystallography Open Database and relaxing it with the learned potential PET-OMat"}, "values": {"host_band_gap_eV": 4.7, "stable_charges": [1, -1], "transition_levels": [{"charges": "+1/-1", "above_valence_band_eV": 2.86, "below_conduction_band_eV": 1.84}]}, "ground_state": {"method": "r²SCAN", "program": "our DFT code", "energy_above_hull_meV_per_atom": 197, "magnetic_order": "none"}, "notes_on_the_results": {"notes": ["As the Fermi level rises through the gap, the defect's charge goes from +1 to −1. (+1/−1) lies 2.86 eV above the valence-band top and 1.84 eV below the conduction-band bottom. It takes more than one electron at once (negative U), and there the charge 0 lies 1.14 eV higher.", "Counting from the valence-band top, the study from r²SCAN's energies, in HSE06's gap of 4.2 eV, has (+1/−1) at 2.41 eV. That puts (+1/−1) 1.82 eV below HSE06's conduction-band bottom.", "At a charge of +1, it has 1 N at 1.06 Å. At a charge of −1, it has 4 Sc at 2.08 to 2.38 Å, 1 Al at 2.11 Å and 5 N at 2.43 Å.", "The remaining notes are on the crystal's structure and ground state.", "Another structure of this formula, one from the Materials Project in space group Pna2_1, lies 20 meV per atom below the crystal."]}, "run_times": {"this_property": ["Our DFT code, r²SCAN DFPT permittivity and Born charges with their ground state (8 atoms, 90 k-points, further k-points of its own for the field's response): 16 s on 4 vCPUs (AMD EPYC).", "Our DFT code, RPA@r²SCAN dielectric matrix at one q-point with its ground state (8 atoms, 4 k-points, 872 empty bands, 150 eV screening cutoff): 13 s on 4 vCPUs (AMD EPYC).", "Our DFT code, DD-RSH-CAM single point (8 atoms, 64 k-points): 20 s on 16 vCPUs (Intel Xeon).", "Our DFT code, DD-RSH-CAM's screened stand-in single point with band energies (8 atoms, 64 k-points, bands at 2 k-points): 21 s on 16 vCPUs (Intel Xeon).", "Our DFT code, r²SCAN single point (8 atoms, 90 k-points): 6 s on 4 vCPUs (Intel Xeon).", "Our DFT code, HSE06 single point with band energies (8 atoms, 64 k-points, bands at 2 k-points): 16 s on 16 vCPUs (AMD EPYC).", "Our DFT code, r²SCAN single point with band energies (8 atoms, 250 k-points, bands at 4 k-points): 10 s on 4 vCPUs (Intel Xeon).", "Our DFT code, r²SCAN DFPT Γ-point phonons, permittivity and Born charges with their ground state (8 atoms, 90 k-points, further k-points of its own for the field's response): 10 s on 16 vCPUs (AMD EPYC).", "pydefect, finite-size charge corrections, 18 runs: 2 to 3 s each on 4 vCPUs, summing to 42 s.", "Its runs, timed or not, include those on the perfect crystal, and the semilocal search for the defect's structures."]}}